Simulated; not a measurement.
{"formula": "C13H17FO3S", "space_group": "P2_1", "property": "orbital make-up of the electronic states", "method": {"name": "r²SCAN+rVV10, with Löwdin's projections of the states", "program": "our DFT code", "known_error": "In our tests on 61 crystals, our DFT code and VASP agreed within 0.05 eV on a centre and 1 point on a share nine times in ten, but another choice of orbitals often changes a share by 10 to 60% of itself, and typically moves a centre by 0.1 eV, or by 0.3 for an early metal's d and 0.7 for a metal's p."}, "notes": ["Our DFT code projects the states on free atoms' orbitals, made orthogonal by Löwdin's method, and our own script averages over energy, so counts and shares are approximate.", "A shell's centre is the mean energy of the middle 80% of its filled states, over all its element's atoms, and its marks are the means around their 10% and 90% points. Its count includes its share of the bonds, so a formally empty shell has one too.", "What a shell has below the lowest energy that is counted, as in the 2s bands of N, O and F, is left out, so its count can be short.", "Energies are from the valence-band top, and states are counted down to −12 eV. A shell may have gaps between its marks, so its centre is a mean and needn't be a level. Weight in a distant band can pull a mark far out, and the centre too.", "The shares of the highest filled and the lowest empty state are means over any states that are degenerate with them. Those within 0.3 eV can differ, since a flatter band nearby can outweigh that state.", "The rest of the states lies in shells that aren't named, such as most elements' outer s, or in no orbital, as between the atoms.", "The remaining notes are on the crystal's structure and ground state.", "In a crystal of molecules, the gap in r²SCAN+rVV10 was typically 35 to 45% narrower than by G₀W₀ in our tests."], "caution": "The crystal's structure or ground state is in some doubt; see the notes after the results.", "structure": {"cell": {"a": 7.265, "b": 5.579, "c": 15.814, "beta": 102.31}, "sites": [["C", "2a", 0.0917, -0.026, 0.0935], ["C", "2a", 0.1594, 0.0118, 0.1907], ["C", "2a", 0.1716, 0.7083, 0.5574], ["C", "2a", 0.2047, 0.7937, 0.4057], ["C", "2a", 0.1893, 0.7706, 0.6436], ["C", "2a", 0.2521, 0.2545, 0.2088], ["C", "2a", 0.2344, 0.8603, 0.4993], ["C", "2a", 0.255, 0, 0.0474], ["C", "2a", 0.2724, 0.9889, 0.6721], ["C", "2a", 0.3186, 0.0778, 0.5299], ["C", "2a", 0.3384, 0.1428, 0.6161], ["C", "2a", 0.3513, 0.2434, 0.0669], ["C", "2a", 0.4141, 0.2812, 0.1638], ["H", "2a", 0.0187, 0.6054, 0.9316], ["H", "2a", 0.0268, 0.7967, 0.0819], ["H", "2a", 0.0418, 0.9996, 0.2233], ["H", "2a", 0.0541, 0.7939, 0.3759], ["H", "2a", 0.1065, 0.5394, 0.534], ["H", "2a", 0.1501, 0.3993, 0.1898], ["H", "2a", 0.1408, 0.6524, 0.6886], ["H", "2a", 0.2625, 0.8732, 0.2173], ["H", "2a", 0.2074, -0.0211, 0.9775], ["H", "2a", 0.2557, 0.6131, 0.397], ["H", "2a", 0.2737, 0.9202, 0.3703], ["H", "2a", 0.2536, 0.3877, 0.0403], ["H", "2a", 0.3678, 0.1978, 0.4853], ["H", "2a", 0.3578, 0.8579, 0.0697], ["H", "2a", 0.403, 0.3119, 0.6396], ["H", "2a", 0.4741, 0.2587, 0.0376], ["H", "2a", 0.5272, 0.1569, 0.1916], ["O", "2a", 0.1885, 0.9109, 0.8216], ["O", "2a", 0.2773, 0.3247, 0.7875], ["O", "2a", 0.4842, 0.5284, 0.1787], ["S", "2a", 0.2992, 0.0701, 0.7812], ["F", "2a", 0.322, 0.28, 0.2989]], "relaxed_in": "r²SCAN+rVV10", "starting_structure": "a measured one from the Crystallography Open Database"}, "values": {"filled_shells": {"C 2p": {"electrons_per_atom": 2.9, "centre_eV": -4.01, "lower_mark_eV": -8.5, "upper_mark_eV": -0.9}, "H 1s": {"electrons_per_atom": 0.7, "centre_eV": -4.38, "lower_mark_eV": -9.1, "upper_mark_eV": -1.5}, "O 2p": {"electrons_per_atom": 4.7, "centre_eV": -3.34, "lower_mark_eV": -7.4, "upper_mark_eV": -1.3}, "S 3p": {"electrons_per_atom": 1.4, "centre_eV": -6.64, "lower_mark_eV": -9.6, "upper_mark_eV": -3.4}, "F 2p": {"electrons_per_atom": 5.3, "centre_eV": -4.08, "lower_mark_eV": -7.2, "upper_mark_eV": -1.6}}, "shares_within_0.3_eV_of_the_valence_band_top_percent": {"C 2p": 82, "O 2p": 11, "H 1s": 5, "F 2p": 1, "the rest": 1}, "shares_within_0.3_eV_of_the_conduction_band_bottom_percent": {"C 2p": 78, "O 2p": 6, "S 3p": 5, "H 1s": 4, "the rest": 7}, "shares_of_the_highest_filled_state_percent": {"C 2p": 84, "O 2p": 9, "H 1s": 5, "F 2p": 1, "the rest": 1}, "shares_of_the_lowest_empty_state_percent": {"C 2p": 80, "O 2p": 5, "S 3p": 4, "H 1s": 4, "the rest": 7}}, "ground_state": {"method": "r²SCAN+rVV10", "program": "our DFT code", "energy_above_hull_meV_per_atom": 165, "magnetic_order": "none"}, "notes_on_the_results": {"notes": ["The remaining notes are on the crystal's structure and ground state.", "The crystal's relaxation moved far from the starting structure.", "Its volume ends 8% smaller than in the measured structure from which it began. The calculation leaves out thermal and zero-point expansion."]}, "run_times": {"this_property": ["Our DFT code, r²SCAN+rVV10 single point with density of states (70 atoms, 60 k-points, 320-point k-mesh for the density of states): 3.4 min on 16 vCPUs (AMD EPYC)."]}}